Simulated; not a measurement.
{"formula": "Cu2CdSiTe2S2", "space_group": "Fmm2", "property": "doping limits", "method": {"name": "r²SCAN supercells of the charged native defects, at one k-point, corrected for their size, and set against HSE06's band edges", "program": "VASP 6.6.1, with our DFT code for the band edges and the permittivity, and pydefect 0.10.1 for the correction", "known_error": "Where two crystals' limits differed by 0.75 eV or more, the one with the lower value had reached the higher measured carrier density in 26 of 26 p-type pairs, mostly against three oxides, and 36 of 47 n-type ones, and in wide gaps the limits can be too hopeful by 0.7 eV or more."}, "notes": ["A limit is the Fermi level at which the first of these native defects costs nothing, and says nothing of whether a dopant dissolves or is shallow.", "The remaining notes are on the crystal's structure and ground state.", "r²SCAN puts Cu's and Ag's filled d levels too high, so such a compound's gap is typically 0.6 to 1.1 eV too narrow, and can close."], "values": {"host_band_gap_eV": 1.17, "p_type_limit_above_valence_band_eV": -0.24, "n_type_limit_below_conduction_band_eV": 0.65, "growth_for_these_limits": "the only one that competing phases leave"}, "structure": {"cell": {"a": 8.194, "b": 8.265, "c": 11.006}, "sites": [["Cu", "8b", 0.25, 0.25, 0], ["Cd", "4a", 0, 0, 0.2079], ["Si", "4a", 0, 0, 0.7114], ["Te", "8c", 0, 0.231, 0.859], ["S", "8d", 0.2143, 0, 0.5947]], "relaxed_in": "r²SCAN", "starting_structure": "a calculated one from the Open Quantum Materials Database"}, "ground_state": {"method": "r²SCAN", "program": "our DFT code", "energy_above_hull_meV_per_atom": 77, "magnetic_order": "none"}, "notes_on_the_results": {"notes": ["The limits are from vacancies of Cu, Cd, Si, Te and S; the vacancy of a whole SiTe₂S₂ ion; interstitial Cu, Cd, Si, Te and S; the antisites S on Cu, S on Cd, S on Si, Te on Cu, Te on Cd, Te on Si, Cu on S, Cu on Te, Cd on S, Cd on Te, Cd on Cu, Si on Cu, Si on Cd, Cu on Cd, Cu on Si, Cd on Si, Si on S and Si on Te. Net charges are in brackets, with any spin. With its electrons paired, each is taken at its usual charges, or, if it has none, at growing charges of both signs, up to one that is too great for it, and beyond 4 only as far as its ions' full charges lead. Unpaired electrons are tried where one of those states has a level for them. A listed state needn't be the defect's stable one anywhere in the gap, and at a high charge may include carriers that the host traps beside it. No molecular ion was calculated as an interstitial. The supercell has 48 atoms, and its images lie 10.7 Å apart. There, at one mean-value k-point, away from Γ, VASP relaxed 103 defect structures with PBEsol, and then, with r²SCAN, each defect's best at each charge that it held. A relaxation stops, often at its first step in the second functional, once it is predicted to gain under 4 meV more in the first or 8 meV in the second, and that gain is counted. One that runs out of steps may have up to 50 meV left. The size correction (after Kumagai and Oba) uses a static permittivity of 10.9 to 12.3 by axis.", "Aligned by the mean electrostatic potential, HSE06's valence-band top lies 0.47 eV below r²SCAN's, and its conduction-band bottom 0.06 eV above r²SCAN's, whose gap is 0.64 eV with the supercell's settings. These values leave out spin–orbit coupling, which narrows the ground state's gap by 0.02 eV. The chemical potentials are bounded by the crystal's competing phases, calculated in our DFT code with r²SCAN at 0 K. Any lower form of its own formula is ignored. These energies put the crystal 77 meV per atom above its competing phases of other formulas, so it is taken as level with them, which narrows the chemical potentials' range or fixes them. No growth is in equilibrium with so unstable a crystal. Its own atoms' chemical potentials are on average 0.08 eV higher than those that are used, and one element's may be many times that, which could shift a limit either way.", "p-type limit: −0.24 eV, counted from the valence-band top into the gap, and so inside the band. Only with the Fermi level there would Cd on Cu (+) cost nothing. By HSE06's edges that is too near the edge to tell whether p-type doping is hindered. This is with chemical potentials, counted from the elements at 0 K, of −0.03 eV for Cu, −0.96 eV for Cd, −0.28 eV for Si, −0.18 eV for Te and −1.00 eV for S, in equilibrium with solid CdTe from the Materials Project, solid Cu₄Si from our own calculations, solid SiS₂ from the Materials Project, solid Cu₅Si₂S₇ (structure by analogy) and solid Cu₃SiTe₄ from Alexandria. The limit depends on how stable solid Cu₄Si, solid Cu₅Si₂S₇ and solid Cu₃SiTe₄ really are, for which only a predicted structure was used.", "In that growth, with the Fermi level at the valence-band top, the formation energies, in the order in which the donors would pin it, are 0.24 eV for Cd on Cu (+), 1.11 eV for interstitial Cd (2+), 1.70 eV for Si on Cu (3+), 0.58 eV for interstitial Cu (+), 1.32 eV for Te on Cd (2+), 1.76 eV for Cd on S (2+), 1.80 eV for Si on Cu (2+, spin 1/2), 2.18 eV for interstitial Si (2+), 3.00 eV for Cd on Te (2+), 1.70 eV for Te on Cu (+), 1.79 eV for Cu on Te (+), 2.30 eV for Cd on Te (+, spin 1/2), 2.44 eV for Cd on S (+, spin 1/2) and 2.57 eV for Cu on S (+). Where a defect costs more at a greater charge, by these energies it never takes that charge with the Fermi level in the gap. For the SiTe₂S₂ vacancy (4+) there is only a rough estimate from PBEsol, by which it would pin the Fermi level later. Cd on Cu (+) has 2 S at 2.58 Å and 2 Te at 2.73 Å, where Cu had 2 S at 2.33 Å and 2 Te at 2.57 Å.", "n-type limit: 0.65 eV, counted from the conduction-band bottom into the gap. With the Fermi level there, Cu on Cd (−) costs nothing. This is in the same growth. The limit depends on how stable solid Cu₄Si, solid Cu₅Si₂S₇ and solid Cu₃SiTe₄ really are, for which only a predicted structure was used.", "In that growth, with the Fermi level at the conduction-band bottom, the formation energies, in the order in which the acceptors would pin it, are −0.65 eV for Cu on Cd (−), −0.53 eV for the Cu vacancy (−), −0.80 eV for the Cd vacancy (2−), 0.10 eV for Cu on Si (2−, spin 1/2), 0.48 eV for Cu on Si (3−), 0.34 eV for Cd on Si (2−), 1.24 eV for the Si vacancy (3−, spin 1/2), 1.95 eV for the Si vacancy (4−), 1.85 eV for Cu on Te (3−), 2.06 eV for Cu on S (3−), 1.46 eV for Cu on Te (2−, spin 1/2), 1.57 eV for Si on S (2−), 1.76 eV for Si on Te (2−), 1.86 eV for the S vacancy (2−), 1.94 eV for interstitial S (2−), 1.96 eV for Cu on S (2−, spin 1/2), 1.22 eV for Cu on Te (−), 2.52 eV for Cd on S (2−), 5.30 eV for Cd on Te (4−), 2.97 eV for Cd on Te (2−), 1.50 eV for Si on Te (−, spin 1/2), 1.53 eV for Si on S (−, spin 1/2), 1.60 eV for the S vacancy (−, spin 1/2), 1.77 eV for Cu on S (−), 2.06 eV for interstitial S (−, spin 1/2) and 2.65 eV for Cd on Te (−, spin 1/2). Where a defect costs more at a greater charge, by these energies it never takes that charge with the Fermi level in the gap. For interstitial Te (2−) there is only a rough estimate from PBEsol, by which it would pin the Fermi level later. Cu on Cd (−) has 2 S at 2.37 to 2.58 Å and 2 Te at 2.58 Å, where Cd had 2 S at 2.65 Å and 2 Te at 2.78 Å.", "The S vacancy (2+), the S vacancy (+), the Te vacancy (2+), the Te vacancy (+), interstitial Si (4+), interstitial Si (3+), S on Cu (3+), S on Cu (+), S on Cu (2+), S on Cd (4+), S on Cd (2+), S on Cd (3+), S on Cd (+), S on Si (2+), S on Si (+), Te on Cu (3+), Te on Cu (2+), Te on Cd (4+), Te on Cd (+), Te on Cd (3+), Te on Si (2+), Te on Si (+), Cu on S (3+), Cu on S (2+), Cu on Te (3+), Cu on Te (2+), Cd on S (4+), Cd on S (3+), Cd on Te (4+), Cd on Te (3+), Si on Cd (2+) and Si on Cd (+) are left out, since each doesn't hold that charge here, and takes electrons from the valence band or from distant atoms. The Te vacancy (2−), the Te vacancy (−), Cd on S (4−), Cd on S (3−) and Cd on Te (3−) are left out, since each doesn't hold that charge here, and gives electrons to the conduction band or to distant atoms. Whether a defect holds a charge was tested only in PBEsol or r²SCAN, so a state that is left out might be held with the Fermi level between r²SCAN's band edge and HSE06's. The p-type limit lies beyond r²SCAN's own band edge, so such a state could pin the Fermi level sooner. A hole or an electron in a wide orbital that is made of a band's own states is taken to move with that band's edge from r²SCAN to HSE06. The formation energies above include that change, which is 0.94 eV for Cu on S (+), 0.47 eV for Cd on S (+, spin 1/2), 0.94 eV for Cd on Te (2+) and 0.12 eV for Cd on Te (4−)."]}, "run_times": {"this_property": ["Our DFT code, r²SCAN single point (8 atoms, 4×4×4 k-mesh): 12 s on 4 vCPUs (AMD EPYC).", "Our DFT code, HSE06 single point with band energies (8 atoms, 75 k-points, bands at 1 k-point): 56 s on 16 vCPUs (AMD EPYC).", "Our DFT code, r²SCAN single point with band energies (8 atoms, 5×5×5 k-mesh, bands at 4 k-points): 17 s on 4 vCPUs (AMD EPYC).", "Our DFT code, r²SCAN DFPT Γ-point phonons, permittivity and Born charges with their ground state (8 atoms, 200 k-points, further k-points of its own for the field's response): 84 s on 16 vCPUs (AMD EPYC).", "pydefect, finite-size charge corrections, 144 runs: 2 to 3 s each on 4 vCPUs, summing to 5.0 min.", "Its runs, timed or not, include those on the perfect crystal, and any on an element, but not those behind its hull of competing phases."]}}